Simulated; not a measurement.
{"formula": "TiFe2Pt", "space_group": "P4/mmm", "property": "surface energy and work function", "of": {"face": "(1 1 1)", "termination": "TiFe2Pt, with TiFe2Pt at 2.19 Å beneath it as cut"}, "method": {"name": "r²SCAN on a slab", "program": "dft", "known_error": "In our r²SCAN tests on four faces of Fe and Ni, work functions were 0.25 to 1.0 eV too low, and Fe's mean surface energy matched measurement; other magnets' are untested."}, "notes": ["The slab was started in the crystal's magnetic order, and no other was tried at the face.", "The surface stress is rough: in our test on one face of a metal, it went from 0.8 to 1.9 N/m with the mesh and the thickness.", "The moments are sizes, for each element's outermost atoms, however deep those lie. Each is within a sphere whose radius is about 0.4 of its atom's shortest bond, so a change in that bond at the face changes the value by that alone.", "The cut breaks 16.1 Fe–Pt (2.67 Å), 16.1 Ti–Fe (2.67 Å), 8.1 Fe–Fe (2.68 Å) and 8.1 Ti–Pt (2.68 Å) bonds per nm², for the two new faces together.", "The slab is bare and stoichiometric. A learned potential (PET-OMat) chose its cut and starting positions, from which r²SCAN relaxed it. A reconstruction may have been missed, and no other thickness was tried.", "The values leave out spin–orbit coupling.", "The remaining notes are on the crystal's structure and ground state.", "r²SCAN puts the magnetic metals Cr, Fe and Co too low in energy beside many of their compounds, so one that has been made can seem unstable, most of all where that element is among its competing phases.", "r²SCAN can give a metal moments that are too large, or that the real one lacks, and can choose the wrong order."], "values": {"surface_energy_J_per_m2": 2.11, "work_function_eV": 4.72, "tensile_surface_stress_averaged_over_directions_N_per_m": 2.5, "outer_atoms_move_out_from_slab_middle_A": {"Ti": 0.1, "Fe": -0.02, "Pt": -0.01}, "moment_within_spheres_of_topmost_atoms_μB": {"Ti": 1.09, "Fe": 2.97}, "their_moment_within_spheres_in_the_crystal_μB": {"Ti": 0.93, "Fe": 2.6}}, "structure": {"cell": {"a": 3.794, "c": 3.767}, "sites": [["Ti", "1a", 0, 0, 0], ["Fe", "2e", 0, 0.5, 0.5], ["Pt", "1c", 0.5, 0.5, 0]], "relaxed_in": "r²SCAN", "starting_structure": "a calculated one from the Alexandria database", "slab": {"atoms": 20, "thickness_A": 10.9, "surface_cell": {"a": 5.37, "b": 5.35, "gamma": 59.9}}}, "ground_state": {"method": "r²SCAN", "program": "dft", "energy_above_hull_meV_per_atom": 80, "magnetic_order": "ferrimagnetic"}, "run_times": {"this_property": ["The learned potential PET-OMat, first guess at the structure, which DFT may not use (4 atoms): 8 s on 4 vCPUs (AMD EPYC).", "The learned potential PET-OMat, screening and relaxations of candidate slabs, 3 runs (at most 96 atoms): from 22 s (1 face) to 2.5 min (13 faces) on 16 vCPUs, summing to 3.6 min.", "r²SCAN relaxation in a fixed cell, 3 runs (spin-polarised, cell with vacuum): from 30 s (12 atoms, 100 k-points, 6 steps) to 54 s (12 atoms, 100 k-points, 7 steps) on 16 vCPUs, summing to 2.0 min.", "r²SCAN single point, 3 runs (spin-polarised, cell with vacuum): from 31 s to 60 s (both of those: 12 atoms, 225 k-points) on 16 vCPUs, summing to 2.1 min.", "r²SCAN single point, 3 runs (4 atoms, spin-polarised): from 31 s (4,050 k-points) to 2.5 min (3,630 k-points) on 4 vCPUs (Intel Xeon), summing to 3.8 min.", "Together these used 2.3 vCPU-hours.", "These runs were for 3 cuts of its faces together."]}}